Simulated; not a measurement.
{"formula": "Na7Co2O6", "space_group": "C2/c", "property": "relaxed structure and ground state", "method": {"name": "r²SCAN+D3", "program": "dft", "in_general": "The crystal is relaxed with density functional theory in a plane-wave PAW code, using r²SCAN+D3, with spin. That is r²SCAN, a meta-GGA functional, with the D3(BJ) correction for dispersion forces. DFT starts from a learned potential's guess (PET-MAD or PET-OMat) where that lies near the starting structure, and from the starting structure too where the guess goes far. A few collinear magnetic orders are tried wherever a moment survives, and the relaxation keeps the starting symmetry unless such an order lowers it. All this is at 0 K, for perfectly ordered crystals, without zero-point energy, spin–orbit coupling or a Hubbard U. D3 adds an attraction between pairs of atoms, whose strength goes by their elements and their numbers of neighbours. It is used with Becke–Johnson damping and without its three-body term. D4 has one, but its pair terms differ too, since they depend on charges and have other fitted numbers. In the binding between layers, chains or molecules, that difference outweighed the triples in about half of 38 crystals that we compared. For some elements the pairs' strength can change abruptly with the number of neighbours, which put steps of up to 75 meV per atom in the energies of their measured crystals as we scaled the cells. Such steps turned up with Cr, Mn, Fe, Co, Ni, Ge, Mo, Tc, Ru, Pd, In, Sn, W, Re, Tl and Pb, though seldom with some of them.", "caveats": ["In our tests, without D3, r²SCAN made most magnetic metals' net moments too large, a few by over half. A weak moment can be several times too large, and even a large one may not be real.", "The ground state's runs didn't search the filling of the open d or f shell, so a state of lower energy, perhaps with a gap, may have been missed."]}, "notes": ["In our tests, without D3, r²SCAN made most magnetic metals' net moments too large, a few by over half. A weak moment can be several times too large, and even a large one may not be real.", "The dispersion term of r²SCAN+D3 can change abruptly with an atom's number of neighbours. As we scaled measured crystals' cells, this put steps of up to 15 meV per atom in the energies of some with Co. We didn't check this crystal or its elements' references for such a step. One could make its cell and energy wrong."], "structure": {"cell": {"a": 14.425, "b": 5.669, "c": 10.45, "beta": 105.61}, "sites": [["Na", "4e", 0, 0.0725, 0.25], ["Na", "8f", 0.0588, 0.3619, 0.65], ["Na", "8f", 0.1672, 0.4069, 0.4047], ["Na", "8f", 0.2263, 0.0333, 0.8076], ["Co", "8f", 0.1247, 0.1125, 0.0384], ["O", "8f", 0.0965, 0.229, 0.874], ["O", "8f", 0.1199, 0.271, 0.1875], ["O", "8f", 0.1754, 0.177, 0.5845]], "relaxed_in": "r²SCAN+D3", "starting_structure": "a measured one from the Crystallography Open Database", "before_relaxation": {"space_group": "C2/c", "cell": {"a": 14.603, "b": 5.813, "c": 10.586, "beta": 104.97}, "sites": [["Na", "4e", 0, 0.0718, 0.25], ["Na", "8f", 0.0603, 0.3633, 0.6507], ["Na", "8f", 0.167, 0.4054, 0.4053], ["Na", "8f", 0.2239, 0.0334, 0.806], ["Co", "8f", 0.1238, 0.1159, 0.039], ["O", "8f", 0.0958, 0.2322, 0.8764], ["O", "8f", 0.1205, 0.2742, 0.1872], ["O", "8f", 0.1733, 0.1696, 0.5803]]}}, "values": {"volume_Å3_per_atom": 13.72, "density_g_per_cm3": 3.02, "formation_energy_eV_per_atom": -1.477, "band_gap_eV": 0.0, "magnetic_order": "antiferromagnetic", "net_spin_moment_μB_per_formula_unit": 0.0, "largest_atomic_spin_moment_μB": 2.48}, "measured": ["Measured at an unlisted temperature: a = 14.603 Å, b = 5.813 Å, c = 10.586 Å and β = 104.97° (Sofin et al., Solid State Sciences 6, 1163, 2004; COD 1534980). The relaxed volume is 5.2% smaller. In the measured cell, the relaxed fractional coordinates put every atom within 0.07 Å of its measured place."], "notes_on_the_results": {"notes": ["Relaxed Na₇Co₂O₆: space group C2/c, 30 atoms in the primitive cell, 13.72 Å³ per atom, 3.02 g/cm³", "Neighbours: Na1 has 4 O (2 at 2.30 and 2 at 2.36 Å) [NaO₄, with angles of 87, 98, 121 and 125°]. Na2 and Na3 have 4 O at 2.24 to 2.38 Å [NaO₄, with angles of 88 to 130°]. Na4 has 5 O at 2.39 to 2.55 Å [distorted NaO₅ square pyramid]. Co has 3 O (1 at 1.78, 1 at 1.81 and 1 at 1.82 Å) [CoO₃ trigonal plane]. O1, O2 and O3 have 1 Co at 1.78 to 1.82 Å and 5 Na at 2.24 to 2.55 Å. The shortest Na–Na distance is 2.89 Å, Na–Co 2.92 Å and Co–Co 3.70 Å.", "Formation energy: −1.477 eV per atom, from bcc Na (space group Im-3m), ferromagnetic fcc Co (space group Fm-3m; r²SCAN+D3 puts this form 24 meV per atom lower than hcp Co) and O₂ molecules.", "Magnetism: antiferromagnetic, with no net moment. Spins are opposed in all of the Co–Co pairs at 3.70 Å and in all at 4.21 Å. The spins form alternating (010) layers, 1.3 to 1.6 Å apart. The moments within atomic spheres, whose radii are about 0.4 of each atom's shortest bond and so grow with it, are Co ±2.48, O1 ±0.25, O2 ±0.25, O3 ±0.26 μB.", "This is the lowest state found from 12 collinear starts. On the structure relaxed from parallel spins, rougher runs with fewer k-points give the states these energies in meV per Co, by the share of Co–Co pairs that are opposed: this order (all at 3.70 Å, all at 4.21 Å and all at 5.38 Å), −12.0; all at 3.70 Å, none at 4.21 Å and none at 5.38 Å, −7.9; all at 3.70 Å, half at 4.21 Å and all at 5.38 Å, −5.0; none at 3.70 Å, all at 4.21 Å and all at 5.38 Å, −2.4; parallel, 0. With the full k-points, and relaxed only where that promised a gain, this state lies 12.0 meV per Co below parallel spins. Relaxing this order promised next to no gain, so its structure is the one to which the parallel start relaxed. The list leaves out further states, from −1.2 up.", "Band gap (r²SCAN+D3): none, or under 0.05 eV. Its Fermi level lies less than 0.1 eV above a gap of about 1.1 eV, with 2 electrons between them for every 30 atoms, and less than 0.1 eV below a gap of about 0.9 eV, with 2 holes between them for every 30 atoms. The density of states at the Fermi level, averaged over about 0.1 eV, is 0.63 per eV per atom."]}, "run_times": {"this_calculation": ["The learned potential PET-OMat, first guess at the structure, which DFT may not use (30 atoms): 11 s on 4 vCPUs (AMD EPYC).", "r²SCAN+D3 single point, 15 runs: from 8 s (30 atoms, 100 k-points, light settings) to 1.9 min (30 atoms, 240 k-points, spin-polarised) on 16 vCPUs, summing to 9.5 min.", "r²SCAN+D3 relaxation (30 atoms, 108 k-points, spin-polarised, 6 steps): 39 s on 16 vCPUs (AMD EPYC).", "r²SCAN+D3 single point with band energies (30 atoms, 240 k-points, bands at 166 k-points, spin-polarised): 6.2 min on 16 vCPUs (AMD EPYC).", "s-dftd3, D3 dispersion energies at several volumes (30 atoms): 1 s on 4 vCPUs (Intel Xeon).", "Together these used 4.4 vCPU-hours."]}}